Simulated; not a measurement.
{"formula": "NaI3O8", "space_group": "P-4", "property": "point defect", "of": {"defect": "S on O's site", "site": ["O", "4h", 0.2682, 0.4272, 0.7873]}, "method": {"name": "r²SCAN supercell at one k-point, searched from several starting structures in PBEsol, corrected for its size, and set against HSE06's band edges", "program": "VASP 6.6.1, with our DFT code for the band edges and the permittivity, and pydefect 0.10.1 for the correction"}, "notes": ["The band edges are HSE06's, by our DFT code, 4.6 eV apart. Aligned by the mean electrostatic potential, HSE06's valence-band top lies 0.65 eV below r²SCAN's, and its conduction-band bottom 0.29 eV above r²SCAN's, whose gap is 3.72 eV with the supercell's settings. These values leave out spin–orbit coupling, which narrows the ground state's gap by 0.09 eV. Unless it is said below, a deep level stays put while those edges move, so its depth changes by that edge's shift.", "An electron that might trap itself beside it wasn't sought. Only the nearest neighbours are listed, so longer bonds may be left out.", "The remaining notes are on the crystal's structure and ground state.", "The gap in r²SCAN is typically 20 to 30% too narrow, by our tests."], "caution": "Some of these results are doubtful; see the notes after them.", "values": {"stable_charges": null, "transition_levels": null, "formation_energy_with_fermi_level_at_valence_band_top_eV": null, "formation_energy_with_fermi_level_in_mid_gap_eV": null}, "structure": {"cell": {"a": 8.15, "c": 5.766}, "sites": [["Na", "1a", 0, 0, 0], ["Na", "1c", 0.5, 0.5, 0], ["I", "2g", 0, 0.5, 0.1059], ["I", "4h", 0.23, 0.2482, 0.613], ["O", "4h", 0.0133, 0.2257, 0.6583], ["O", "4h", 0.0891, 0.7343, 0.1412], ["O", "4h", 0.1675, 0.4472, 0.3017], ["O", "4h", 0.2682, 0.4272, 0.7873]], "relaxed_in": "r²SCAN", "starting_structure": "a calculated one from the Materials Project"}, "ground_state": {"method": "r²SCAN", "program": "our DFT code", "energy_above_hull_meV_per_atom": 0, "magnetic_order": "none"}, "notes_on_the_results": {"notes": ["Charges from +4 to −4 were calculated, in a supercell of 48 atoms whose images lie 10.0 Å apart. There, at one mean-value k-point, away from Γ, VASP relaxed 29 defect structures with PBEsol, and then, with r²SCAN, the best at each charge that the defect held. A relaxation stops, often at its first step in the second functional, once it is predicted to gain under 4 meV more in the first or 8 meV in the second, and that gain is counted. One that runs out of steps may have up to 50 meV left. The size correction (after Kumagai and Oba) uses a static permittivity of 7.1 to 17.6 by axis. Of three sites it is on the one that is lowest at a charge of 0, by 0.37 and 0.44 eV in PBEsol. Its other charges were started only there, and on another site its levels may differ. Of the four sites that O has, only three were calculated.", "The defect's levels aren't settled, since at a charge of +4 and −4 the whole cell rearranged. Started from the same rearrangement, the perfect supercell gains nothing that matters in PBEsol, so the rearrangement is the defect's own, and reaches too far for this cell.", "The study goes on without counting those runs of the defect, so none of the numbers below is settled. That leaves no calculated state at a charge of +4 and −4, though one there may be stable. It may lie far lower, so any formation energy below may be far too high, and any charge beyond those that were calculated is a guess. As the Fermi level rises through the gap, the defect's charge goes from +3 to 0, then −2, then −3. (+3/0) lies 1.19 eV above the valence-band top and 3.45 eV below the conduction-band bottom. It takes more than one electron at once (negative U), and there the charge +2 lies 0.16 eV higher and +1 lies 0.13 eV higher. (0/−2) lies 2.91 eV above the valence-band top and 1.74 eV below the conduction-band bottom. It takes more than one electron at once (negative U), and there the charge −1 lies 0.54 eV higher. (−2/−3) lies 3.89 eV above the valence-band top and 0.76 eV below the conduction-band bottom.", "At a charge of 0, it has 1 I at 2.24 Å and 1 Na at 2.73 Å, where O had 1 I at 1.80 Å and 1 Na at 2.33 Å, and lies 0.5 Å off the site. At a charge of −2, it has 1 I at 2.30 Å and 1 Na at 2.73 Å, where O had 1 I at 1.80 Å and 1 Na at 2.33 Å, and lies 0.7 Å off the site, and one O atom has moved 0.9 Å away from the defect's site. At a charge of −3, with one unpaired electron and 53% of the atoms' spin on one I, it has 1 I at 2.31 Å and 1 Na at 2.69 Å, where O had 1 I at 1.80 Å and 1 Na at 2.33 Å, and lies 0.6 Å off the site, and 2 I atoms have moved 0.6 to 0.8 Å off their sites. At a charge of +3, with one unpaired electron and 91% of the atoms' spin on one S and one O, it has 1 O at 1.58 Å, where O had 1 I at 1.80 Å and 1 Na at 2.33 Å (of which 1 Na is now 3.30 Å away and 1 I is now 2.66 Å away), and lies 0.3 Å off the site, and one I atom has moved 1.0 Å away from the defect's site.", "Formation energy, not settled: 7.98 eV with the Fermi level in mid-gap (4.40 eV at the valence-band top and 3.74 eV at the conduction-band bottom), with chemical potentials, counted from the elements at 0 K, of −5.96 eV for S and 0.00 eV for O, in equilibrium with solid NaIO₃ from the Materials Project and solid Na₂SO₄ from the Materials Project. By these energies the crystal can't form from I₂ and O₂ at 1000 K and 1 bar (−1.06 eV for I and −1.10 eV for O), so the growth that needs the least of those gases is taken, whether or not it is the best.", "At a charge of +3 the defect can capture an electron from the conduction-band bottom, which frees 3.30 eV. Its luminescence isn't settled, since its levels aren't, so these numbers are only for information. The atoms then move, by 5.0 amu^½ Å in mass-weighted distance, and give 1.26 eV to phonons, so the emission peaks at 2.04 eV. Of that relaxation, 0.40 eV is the correction for the cell's size, mostly for the ions' polarisation beyond it. The motion and its forces are only those within the cell. By the forces that set off that motion, the phonons' mean energy is 48 meV, and so the Huang–Rhys factor is 26. That makes the band 0.58 eV wide at half its height in the cold, and 0.68 eV at 300 K. The two states' parabolas cross 0.83 eV up, which is the classical barrier to capture without light. Any error in HSE06's gap passes into these energies. This capture is at the level (+3/+2), 1.35 eV above the valence-band top and 3.30 eV below the conduction-band bottom. That isn't among the levels above, since the state at a charge of +2 misses being stable by 0.16 eV where it comes nearest. In that state, it has 1 O at 1.73 Å, where O had 1 I at 1.80 Å and 1 Na at 2.33 Å (of which 1 Na is now 3.31 Å away and 1 I is now 2.38 Å away), and lies 0.3 Å off the site, and one O atom has moved 0.8 Å towards the defect's site.", "At a charge of +4 and −4 at least one starting structure didn't settle, or rearranged the whole cell, and is left out.", "These further numbers aren't settled. States at a charge of +4 and −4 aren't counted, since the whole cell rearranged. If they are counted, then by r²SCAN's own states, at +4, +3, +2, +1, 0, −1, −2, −3 and −4, (+4/0) lies 1.43 eV above the valence-band top, and (−2/−4) lies 1.39 eV below the conduction-band bottom."], "on_the_method": {"known_error": "This sort of defect wasn't checked systematically, but donors' levels deeper than 0.1 eV were 0.4 eV from measured ones on average, and anion vacancies' 0.6 eV; formation energies were 0.5 eV off for Schottky and Frenkel pairs, nearly all in halides, and a like calculation of neutral oxygen vacancies was 0.8 eV off."}}, "run_times": {"this_property": ["Our DFT code, r²SCAN single point (24 atoms, 24 k-points): 20 s on 4 vCPUs (Intel Xeon).", "Our DFT code, HSE06 single point with band energies (24 atoms, 16 k-points, bands at 2 k-points): 1.9 min on 16 vCPUs (AMD EPYC).", "Our DFT code, r²SCAN single point with band energies (24 atoms, 54 k-points, bands at 4 k-points): 25 s on 4 vCPUs (AMD EPYC).", "Our DFT code, r²SCAN DFPT Γ-point phonons, permittivity and Born charges with their ground state (24 atoms, 24 k-points, 96-point k-mesh for the field's response in a reduced basis): 22 min on 16 vCPUs (Intel Xeon).", "pydefect, finite-size charge corrections, 35 runs: 1 to 2 s each on 4 vCPUs (AMD EPYC), summing to 50 s.", "Its runs, timed or not, include those on the perfect crystal, and any on an element, but not those behind its hull of competing phases."]}}